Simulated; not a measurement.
{"formula": "Ba6IrPtAu2", "space_group": "R3", "property": "orbital make-up of the electronic states", "method": {"name": "r²SCAN, with Löwdin's projections of the states", "program": "our DFT code", "known_error": "In our tests on 61 crystals, our DFT code and VASP agreed within 0.05 eV on a centre and 1 point on a share nine times in ten, but another choice of orbitals often changes a share by 10 to 60% of itself, and typically moves a centre by 0.1 eV, or by 0.3 for an early metal's d and 0.7 for a metal's p."}, "notes": ["Our DFT code projects the states on free atoms' orbitals, made orthogonal by Löwdin's method, and our own script averages over energy, so counts and shares are approximate.", "A shell's centre is the mean energy of the middle 80% of its filled states, over all its element's atoms, and its marks are the means around their 10% and 90% points. Its count includes its share of the bonds, so a formally empty shell has one too.", "Energies are from the Fermi level, and states are counted down to −12 eV, or −17 for Ba 5p. A shell may have gaps between its marks, so its centre is a mean and needn't be a level. Weight in a distant band can pull a mark far out, and the centre too.", "Densities of states are of both spins, and are converged to about 5%, except beside narrow peaks and in dips. Those at the Fermi level are averaged over about 0.1 eV, so beside a steep edge they take in its tail.", "The rest of the states lies in shells that aren't named, such as most elements' outer s, or in no orbital, as between the atoms. Most metals' empty p shells aren't projected on, so their neighbours' counts and shares take in part of that weight.", "The empty d shell of Ba is projected on for the shares, and not for the counts.", "The d shell of Ba is wide enough to take in part of the neighbours' states, so its weight at the Fermi level can be too high."], "values": {"filled_shells": {"Ba 5p": {"electrons_per_atom": 6.0, "centre_eV": -13.98, "lower_mark_eV": -14.2, "upper_mark_eV": -13.8}, "Ir 5d": {"electrons_per_atom": 8.9, "centre_eV": -1.64, "lower_mark_eV": -1.9, "upper_mark_eV": -1.4}, "Pt 5d": {"electrons_per_atom": 9.6, "centre_eV": -2.66, "lower_mark_eV": -2.8, "upper_mark_eV": -2.4}, "Au 5d": {"electrons_per_atom": 9.9, "centre_eV": -4.63, "lower_mark_eV": -4.7, "upper_mark_eV": -4.5}}, "states_at_the_fermi_level_per_eV_per_atom": 0.68, "mean_states_per_eV_per_atom_in_ranges_from_the_fermi_level": {"−1.5 to 0 eV": 0.56, "−0.3 to 0 eV": 0.71, "0 to 0.3 eV": 0.5, "0 to 1.5 eV": 0.89}, "shares_at_the_fermi_level_percent": {"Ba 5d": 58, "Ir 5d": 3, "Pt 5d": 1, "Au 5d": 1, "the rest": 38}, "states_at_the_fermi_level_per_eV_per_atom_of_its_element": {"Ba 5d": 0.66, "Ir 5d": 0.19, "Pt 5d": 0.077, "Au 5d": 0.025}}, "structure": {"cell": {"a": 7.975, "c": 22.147}, "sites": [["Ba", "9b", 0.0008, 0.3685, 0], ["Ba", "9b", 0.0412, 0.6954, 0.8365], ["Ir", "3a", 0, 0, 0.2562], ["Pt", "3a", 0, 0, 0.7555], ["Au", "3a", 0, 0, 0.0686], ["Au", "3a", 0, 0, 0.5701]], "relaxed_in": "r²SCAN", "starting_structure": "a calculated one from the Alexandria database"}, "ground_state": {"method": "r²SCAN", "program": "our DFT code", "energy_above_hull_meV_per_atom": 61, "magnetic_order": "none"}, "notes_on_the_results": {"notes": ["Within 1.5 eV of the Fermi level the density of states, per eV and atom and averaged over about 0.1 eV, is highest (1.54) at −1.45 eV. It stays above half of that from −1.88 to −1.32 eV, which reaches beyond those 1.5 eV. Unaveraged, it is under 0.002, as in a gap or a very light band, from about −1.22 to −0.77 eV.", "These states are calculated without spin–orbit coupling, which would split Au 5d, Ba 5p, Ir 5d and Pt 5d."]}, "run_times": {"this_property": ["Our DFT code, r²SCAN single point with density of states, 2 runs (10 atoms, 6×6×6 k-mesh, 10×10×10 k-mesh for the density of states): 79 to 83 s each on 16 vCPUs (AMD EPYC).", "Of these, the runs added for the analysis of the shells (methods run: r²SCAN) used 22 vCPU-minutes.", "Of these, the runs added for the analysis of the Fermi level (methods run: r²SCAN) used 21 vCPU-minutes.", "A calculation may also rest on runs that weren't added for it."]}}